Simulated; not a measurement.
{"formula": "Ag2MgGeS4", "space_group": "Pmn2_1", "property": "spin–orbit splittings at the band edges", "method": {"name": "r²SCAN with spin–orbit coupling", "program": "dft", "known_error": "In our tests on 11 semiconductors with no atom heavier than tellurium, r²SCAN's split-off energies were typically 5% under the measured ones (in Carrier and Wei, arXiv:cond-mat/0403409), while its gaps are usually too narrow, and its spin splittings have had only one test against measurement (Sakano et al., arXiv:1205.3005)."}, "notes": ["The bands, and so the gap, were made self-consistent with spin–orbit coupling, with no atom moved.", "The remaining notes are on the crystal's structure and ground state.", "r²SCAN puts Cu's and Ag's filled d levels too high, so such a compound's gap is typically 0.6 to 1.1 eV too narrow, and can close."], "structure": {"cell": {"a": 7.688, "b": 7.071, "c": 6.581}, "sites": [["Ag", "4b", 0.2413, 0.174, 0], ["Mg", "2a", 0, 0.3541, 0.4787], ["Ge", "2a", 0, 0.6713, 0.9849], ["S", "2a", 0, 0.3826, 0.8527], ["S", "2a", 0, 0.6659, 0.3224], ["S", "4b", 0.2366, 0.8291, 0.8824]], "relaxed_in": "r²SCAN", "starting_structure": "a calculated one from the Alexandria database"}, "values": {"r²SCAN_gap_without_the_coupling_eV": 1.53, "r²SCAN_gap_with_the_coupling_eV": 1.53, "valence_top_at": "Γ", "conduction_bottom_at": "Γ", "valence_spin_splitting_meV": 0, "valence_spin_splitting_coefficient_α_eV_Å": 0.08, "conduction_spin_splitting_meV": 0, "conduction_spin_splitting_coefficient_α_eV_Å": "under 0.05"}, "ground_state": {"method": "r²SCAN", "program": "dft", "energy_above_hull_meV_per_atom": 8, "magnetic_order": "none"}, "notes_on_the_results": {"notes": ["Without the coupling, neither edge is a threefold level that lies clear of the other bands, so no split-off energy is given.", "Spins at the valence edge: the band's two branches lie within 1 meV of each other. Near Γ they part by 2αk, with a linear coefficient α of 0.08 eV Å along [1 0 0] and next to nothing across it. The spins keep mostly to one axis, along [0 1 0]. Their component along it makes up 100% of their squared length, with each direction of k weighted by its splitting squared. By the same measure, Rashba's pattern makes up 47%.", "Spins at the conduction edge: the band's two branches lie within 1 meV of each other. Near Γ they have no splitting that is linear in k, or one with a coefficient under 0.05 eV Å."]}, "run_times": {"this_property": ["r²SCAN+SOC single point with band energies (16 atoms, 36 k-points, with a search for the band edges over many further k-points): 80 s on 16 vCPUs (AMD EPYC)."]}}